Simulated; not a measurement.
{"step": "cyclo[CH(SiI3)CHCHCHCH]* → cyclo[CH(SiI2)CHCHCHCH]* + I*", "face": "C54-TiSi₂(131)", "about": "Part of a network of reactions for the thermal atomic layer deposition of TiSi2 on itself. The slab was cut from the crystal at rev-vdW-DF2's lattice (a = 4.805, b = 8.267, c = 8.541 Å), and is 7.5 Å thick, with its lowest 50% of atoms held and Si and Ti outermost. In rev-vdW-DF2 its surface energy is 10% above that of the lowest face that was tried, (111), at chemical potentials midway between those of the film's equilibria with its two neighbouring solids. In rev-vdW-DF2's tests of this slab with Cl, CO and an adatom, a finer k-mesh than the energies' moved an energy of adsorption by up to 0.01 eV (0.8%), a wider cell (where the site was the same) by 0.008 eV (0.5%), and more held layers by 0.01 eV (0.7%), where the percentages are of those energies' mean size. By rev-vdW-DF2's static energies this ending would take up more Si even at the film's Si-poor limit, so a lone fragment here binds to a face that would probably be partly covered. The film is taken to be this form of the crystal, though it may grow in another, or be amorphous.", "method": "Plane-wave PAW DFT in our DFT code. rev-vdW-DF2 made the structures and vibrations, from starts that learned potentials proposed, and r²SCAN+rVV10, optB88-vdW and RPBE are single points on those structures. optB88-vdW is close kin to rev-vdW-DF2, so their agreement shows little, and RPBE has no dispersion, so it binds large fragments too weakly. A star marks what is adsorbed. Each fragment is alone in its cell on a clean face, where a film that grows is crowded and rough. Energies are electronic, with no zero-point energy unless they say so. The slab is Ti24Si48, with its lowest 36 atoms held, in a cell of 1.11 nm² by 27.5 Å, with a dipole correction. Its k-mesh is 2×2 shifted for structures and 3×3 shifted for energies, which are extrapolated from a Gaussian smearing of 0.2 eV. Each energy had a search for lower electronic states. rev-vdW-DF2's also tested for a magnet, and the other methods have spin only where it found one. Wavenumbers are with the slab held still, so by the reduced mass the stretch of a bond to one of its atoms is too low, by up to about half where that atom is much the lighter. Reactants and products are each at their lowest found, and apart, from runs that aren't among those timed here. For a metal complex that any cycle doses, a whole silane, H2, O2, O3 and N2O, that is only among the forms in which it lands from the gas. Free molecules and solids were relaxed in rev-vdW-DF2 too, in cells and meshes of their own, and each method has one cutoff for them and the slab. Atoms count as bonded within 1.22 times the sum of their covalent radii plus 0.1 Å, and hollows of different stacking aren't told apart.", "search": "The learned potential PET-MAD began 18 scans and 40 guesses with the bonds half made, and refined the lowest, which it also tried at 24 other places. Another learned potential climbed from 32 copies of the lowest tops. DFT tried 4 of the lowest paths, and a lower one may exist. Moves between sites and conformers are taken to be faster than the step. One calculator jumped between all these structures, which is the likely cause of any warning on its trajectory's energy.", "known_errors": ["Against 15 barriers of small molecules on Ru, Rh, Ir and NiAl, derived from measurements (three are those of functionals that match molecular beams, one of them RPBE), the mean absolute error was 0.41 eV (46% of the mean size) in rev-vdW-DF2, 0.50 (55%) in r²SCAN+rVV10, 0.35 (39%) in optB88-vdW and 0.16 (18%) in RPBE. On average rev-vdW-DF2 put the 7 from the gas 0.56 eV (77%) too low, the 5 splittings on the surface 0.29 eV (31%) too low and the 3 recombinations 0.28 eV (22%) too high. In rev-vdW-DF2, 29 differences between them of over 0.2 eV (0.87 on average) were 58% off, and 86% had the right sign. So rev-vdW-DF2 missed our pass mark (0.2 eV and 25%, with differences under 50% off and 85% right in sign). RPBE met it. Trends between faces are barely tested. No measured case had a halogen, a precursor or a large ligand, or was on Mo or a silicide.", "A random 162 steps were searched again on PET-MAD alone, about three times as hard and from another seed. In rev-vdW-DF2 its top was over 0.1 eV lower (about 14% of a typical barrier) in 24, and that much higher in 11. Only 10 of the lower ones were converged saddles that lead to the products, and those were at most 0.5 eV lower.", "As a test of the program alone, VASP made r²SCAN+rVV10 single points on the same structures for 1099 steps of smaller fragments without spin. Its barriers differed from our DFT code's by a mean 0.004 eV (0.6% of their mean size), and by at most 0.03."], "outcome": "The top is a saddle that was converged on DFT's forces, with a negative curvature along its mode. DFT relaxations from its two sides gave the structures before and after it. Those could stop at 0.05 eV/Å, so either may be a shelf and no true minimum.", "top_above_the_reactants_eV": {"rev-vdW-DF2": 0.09, "r²SCAN+rVV10": 0.04, "optB88-vdW": 0.01, "RPBE": 0.18, "range": "0.17 eV, of values near zero (0.08 eV without RPBE)"}, "top_above_the_free_molecule_eV": {"rev-vdW-DF2": -2.3, "r²SCAN+rVV10": -2.25, "optB88-vdW": -2.4, "RPBE": -0.31, "range": "2.09 eV, 115% of their mean size (0.15 eV without RPBE)", "signs": "agree"}, "reaction_energy_eV": {"rev-vdW-DF2": -2.16, "r²SCAN+rVV10": -2.32, "optB88-vdW": -2.1, "RPBE": -1.76, "range": "0.56 eV, 27% of their mean size (0.22 eV without RPBE)", "signs": "agree"}, "rates": {"about": "By transition-state theory, at kT/h over the highest in free energy of the top and the two sides, with no tunnelling, diffusion or count of equivalent paths. Where two fragments meet, a constant is per site, and is to be multiplied by both coverages. The adsorbate's atoms vibrate harmonically on a rigid slab, with imaginary modes and those under 50 cm⁻¹ raised to that, which understates the entropy of what is loosely bound.", "°C": [200, 300, 400], "forward": {"rev-vdW-DF2_zero_point_change_to_the_top_eV": -0.01, "rev-vdW-DF2_prefactor_over_the_top_at_300_°C_per_s": "1.4e+12", "log10_rate_constant_per_s": {"rev-vdW-DF2": [11.3, 11.4, 11.5], "r²SCAN+rVV10": [11.8, 11.8, 11.9], "optB88-vdW": [12.1, 12.1, 12.1], "RPBE": [10.3, 10.6, 10.8], "range": [1.8, 1.5, 1.3], "range_without_RPBE": [0.8, 0.7, 0.6]}}, "backward": {"rev-vdW-DF2_zero_point_change_to_the_top_eV": 0.01, "rev-vdW-DF2_prefactor_over_the_top_at_300_°C_per_s": "2.0e+12", "log10_rate_constant_per_s": {"rev-vdW-DF2": [-11.7, -7.6, -4.6], "r²SCAN+rVV10": [-12.9, -8.5, -5.4], "optB88-vdW": [-10.3, -6.4, -3.6], "RPBE": [-8.5, -4.8, -2.3], "range": [4.4, 3.7, 3.1], "range_without_RPBE": [2.6, 2.1, 1.8]}}, "from_the_gas": {"about": "Of an ideal gas that is trapped at every collision, and then either leaves or takes this step, on 15 sites a nm².", "collisions_per_site_and_s_at_10_Pa": [3700.0, 3400.0, 3100.0], "log10_chance_per_collision": {"rev-vdW-DF2": [0.0, 0.0, 0.0], "r²SCAN+rVV10": [0.0, 0.0, 0.0], "optB88-vdW": [0.0, 0.0, 0.0], "RPBE": [-4.1, -4.6, -4.9], "range": [4.1, 4.6, 4.9], "range_without_RPBE": [0.0, 0.0, 0.0]}}}, "in_rev-vdW-DF2": {"apart": {"cyclo[CH(SiI3)CHCHCHCH]*": "I to 1 Ti; C to 1 Ti (×4)", "I*": "I to 1 Ti", "cyclo[CH(SiI2)CHCHCHCH]*": "I to 1 Ti; Si to 1 Si and 1 Ti; C to 1 Si; C to 2 Ti; C to 1 Ti"}, "along_the_path": {"before": {"eV_against_the_top_on_the_structures_mesh": -0.07, "parting_Si2–I3_Å": 2.63, "bonded": "I to 1 Ti (×2); C to 1 Si and 1 Ti; C to 1 Si"}, "top": {"eV_against_the_top_on_the_structures_mesh": 0.0, "parting_Si2–I3_Å": 3.01, "bonded": "I to 1 Ti (×2); C to 1 Si and 1 Ti; C to 1 Si"}, "after": {"eV_against_the_top_on_the_structures_mesh": -0.17, "parting_Si2–I3_Å": 4.24, "bonded": "I to 1 Ti (×2); C to 1 Si and 1 Ti; H to 1 Ti; C to 1 Si"}}, "at_the_top": {"bonds_to_the_slab_Å": {"I1–Ti(s)": [2.78], "I3–Ti(s)": [2.69], "C11–Si(s)": [2.03], "C11–Ti(s)": [2.53], "C13–Si(s)": [1.93]}, "own_bonds_Å": {"I1–Si2": 2.72, "Si2–I3": 3.01, "Si2–I4": 2.52, "Si2–C5": 1.95, "C5–C7": 1.5, "C7–C9": 1.35, "C9–C11": 1.5, "C5–C13": 1.54, "C11–C13": 1.53}, "bader_charge_e": -1.79, "bader_charges_e": {"I1": -0.41, "Si2": 1.23, "I3": -0.44, "I4": -0.41, "C5": -0.61, "C7": -0.03, "C9": -0.05, "C11": -0.58, "C13": -0.59}, "work_function_eV": {"clean": 4.38, "with_it": 4.82}, "d_band_centre_of_the_bonded_atoms_when_clean_eV": 1.04, "largest_move_of_a_slab_atom_Å": 0.25, "wavenumbers_cm-1": "17i 23 27 30 47 58 59 91 98 106 152 184 222 273 277 320 362 416 553 632 716 742 781 893 911 926 966 1016 1034 1062 1091 1121 1160 1214 1245 1297 1537 2655 2797 2892 3086 3114", "structure_Å": "I1 0.00 0.00 2.75; Si2 -2.50 -0.38 3.74; I3 -3.56 -3.02 2.75; I4 -2.38 0.63 6.04; C5 -3.69 0.74 2.69; H6 -4.25 -0.03 2.10; C7 -4.67 1.61 3.42; H8 -5.25 1.27 4.28; C9 -4.81 2.81 2.83; H10 -5.49 3.61 3.14; C11 -3.95 2.90 1.61; H12 -3.43 3.90 1.55; C13 -2.97 1.73 1.75; H14 -2.05 2.11 2.25; Ti(s) 0.09 0.18 -0.02; Ti(s) -3.60 -3.01 0.05; Ti(s) -3.04 3.78 -0.59; Si(s) -5.21 2.53 0.06; Si(s) -2.39 1.17 0.00"}}, "notes": ["cyclo[CH(SiI3)CHCHCHCH]* is taken as it lands from the gas, with no full bond from its Si to the slab. A form with one may be much lower, and may be the one in which it lands on another face."], "doubts": ["Some of these results are doubtful; see the notes after them."], "notes_on_the_results": {"doubts": ["On PET-MAD the molecule broke as it landed in 16 of 112 tries, so it probably also has a faster way to split than this one."]}, "run_times": ["a search for a fragment's poses with the learned potential PET-MAD (86 atoms): 796 s on 16 vCPUs (Intel Xeon).", "a search for a step's saddles with the learned potential PET-MAD (86 atoms): 923 s on 16 vCPUs (AMD EPYC).", "rev-vdW-DF2 search for a saddle and its ends in our DFT code, with the learned potential PET-MAD choosing the steps, 2 runs (86 atoms): 246 to 779 s each on 16 vCPUs (AMD EPYC).", "rev-vdW-DF2 relaxation of a slab in our DFT code (72 atoms): 31 s on 16 vCPUs (AMD EPYC).", "rev-vdW-DF2 single point on a slab in our DFT code, with a search for lower electronic states, 3 runs (72 to 86 atoms): 82 to 1,055 s each on 16 vCPUs (Intel Xeon).", "r²SCAN+rVV10 single point on a slab in our DFT code, with a search for lower electronic states, 2 runs (72 to 86 atoms): 179 to 293 s each on 16 vCPUs (Intel Xeon).", "optB88-vdW single point on a slab in our DFT code, with a search for lower electronic states, 2 runs (72 to 86 atoms): 39 to 44 s each on 16 vCPUs (AMD EPYC).", "RPBE single point on a slab in our DFT code, with a search for lower electronic states, 2 runs (72 to 86 atoms): 27 to 40 s each on 16 vCPUs (AMD EPYC).", "searches for saddles and their ends with a learned potential, and not DFT (86 atoms): 33 s on one shared H100.", "rev-vdW-DF2 force constants of an adsorbate by finite differences in our DFT code, 3 runs (86 atoms): 645 to 929 s each on 16 vCPUs (AMD EPYC, Intel Xeon)."]}